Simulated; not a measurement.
{"formula": "Ba3ThSe5S2", "space_group": "Imm2", "property": "point defect", "of": {"defect": "O on S's site"}, "method": {"name": "DD-RSH-CAM supercell at one k-point, with the atoms held where r²SCAN+rVV10 left them after a search in PBEsol, and corrected for its size", "program": "VASP 6.6.1, with our DFT code for the band gap and the permittivities, and pydefect 0.10.1 for the correction"}, "notes": ["Charges from +2 to −4 were calculated, in a supercell of 55 atoms whose images lie 11.7 Å apart. There, at one mean-value k-point, away from Γ, VASP relaxed 24 defect structures with PBEsol, and then, with r²SCAN+rVV10, the best at each charge that the defect held. A relaxation stops, often at its first step in the second functional, once it is predicted to gain under 4 meV more in the first or 8 meV in the second, and that gain is counted. One that runs out of steps may have up to 50 meV left. The size correction (after Kumagai and Oba) uses a static permittivity of 10.3 to 13.3 by axis.", "An electron that might trap itself beside it wasn't sought. Only the nearest neighbours are listed, so longer bonds may be left out.", "The remaining notes are on the crystal's structure and ground state.", "The gap in r²SCAN+rVV10 is typically 20 to 30% too narrow, by our tests."], "caution": "Some of these results are doubtful; see the notes after them.", "structure": {"cell": {"a": 5.818, "b": 12.45, "c": 9.342}, "sites": [["Ba", "2a", 0, 0, 0], ["Ba", "4d", 0, 0.2625, 0.2986], ["Th", "2b", 0, 0.5, 0.92], ["Se", "2a", 0, 0, 0.3603], ["Se", "4d", 0, 0.2652, 0.9537], ["Se", "4d", 0, 0.4046, 0.6177], ["S", "4c", 0.3196, 0, 0.7088]], "relaxed_in": "r²SCAN+rVV10", "starting_structure": "a calculated one, made by putting other elements into a structure from the Materials Project or the Crystallography Open Database and relaxing it with the learned potential PET-OMat"}, "values": {"host_band_gap_eV": 2.95, "stable_charges": null, "transition_levels": [{"charges": "+2/+1", "above_valence_band_eV": null, "below_conduction_band_eV": null}, {"charges": "+1/0", "above_valence_band_eV": null, "below_conduction_band_eV": null}, {"charges": "0/-2", "above_valence_band_eV": null, "below_conduction_band_eV": null}, {"charges": "-2/-4", "above_valence_band_eV": null, "below_conduction_band_eV": null}]}, "ground_state": {"method": "r²SCAN+rVV10", "program": "our DFT code", "energy_above_hull_meV_per_atom": 33, "magnetic_order": "none"}, "notes_on_the_results": {"notes": ["VASP then ran DD-RSH-CAM on seven of the defect's structures and on the perfect cell, with the atoms held. Those are the states that were stable in r²SCAN or might become so, and the hybrid hasn't tested any other charge. The valence-band top is the perfect cell's highest level, moved by r²SCAN's step from its k-point to the true top, and the gap of 3.0 eV is DD-RSH-CAM's by our DFT code. These values leave out spin–orbit coupling, which narrows the ground state's gap by 0.05 eV. DD-RSH-CAM's share of exact exchange falls from 100% at short range to 18% at long range, which is the inverse of the crystal's electronic permittivity, and is half way between at 0.4 Å. Where a band edge is made of f levels, DD-RSH-CAM's gap can be far too wide. In our tests of CeO₂ and ThO₂, whose f shells are empty, it is 5.0 and 7.3 eV, where HSE06 gives 3.6 and 6.1.", "The study in r²SCAN has these doubts. At a charge of −2, but for the move of the conduction-band bottom to HSE06's, electrons are bound hardly more deeply than in the perfect crystal, if at all, and may lie on the host. So that charge isn't counted. At a charge of −4, but for the move of the conduction-band bottom to HSE06's, electrons are bound hardly more deeply than in the perfect crystal, if at all, and may lie on the host. So that charge isn't counted. Whether a charge more negative than 0 is stable isn't known, since that turns on an energy that this method can't give. The hybrid ran only on its structures, so a level beside a charge of −2 and −4 isn't settled here either.", "As the Fermi level rises through the gap, the defect's charge seems to go from +2 to +1, then 0, then −2, then −4. (+2/+1) isn't settled, and came out 0.21 eV above the valence-band top and 2.75 eV below the conduction-band bottom. (+1/0) isn't settled, and came out 0.21 eV above the valence-band top and 2.74 eV below the conduction-band bottom. (0/−2) isn't settled: at a charge of −1, its hole might trap itself in so polar a crystal, and no distortion that would trap it was calculated. Whatever that state's energy, the charges 0 and −2 cross 1.79 eV above the valence-band top and 1.17 eV below the conduction-band bottom. The charge of 0 may not be stable at all, since the state at a charge of −1 may lie lower. (−2/−4) isn't settled, and came out 2.36 eV above the valence-band top and 0.59 eV below the conduction-band bottom. It takes more than one electron at once, but there the charge −3 lies 0.08 eV higher, so near that a negative U isn't shown.", "Counting from the valence-band top, the study from r²SCAN+rVV10's energies, in HSE06's gap of 2.5 eV, has (+1/0) at 0.16 eV; (0/−2) unsettled at 1.19 eV; (−2/−4) at 1.89 eV. That puts (+1/0) 2.32 eV and (−2/−4) 0.59 eV below HSE06's conduction-band bottom. That study's energy at a charge of +1 isn't plain r²SCAN's, whose self-interaction tends to spread a carrier. The trapped hole's energy is taken from its orbital, as calculated in the same structure without that carrier. Not all of that study's levels are settled.", "At a charge of 0, it has 1 S at 1.72 Å, where S had 1 S at 2.10 Å, and lies 0.5 Å off the site. At a charge of +1, with one unpaired electron and 83% of the atoms' spin on three Se, it has 1 S at 1.72 Å, where S had 1 S at 2.10 Å, and lies 0.5 Å off the site. At a charge of −2, it has 1 Th at 2.06 Å, where S had 1 S at 2.10 Å (of which 1 S is now 2.71 Å away), and lies 0.4 Å off the site, and 2 S atoms have moved 0.7 to 0.9 Å off their sites. At a charge of +2, it has 1 S at 1.51 Å, where S had 1 S at 2.10 Å (of which 1 S is now 3.20 Å away), and lies 1.2 Å off the site, and 2 S atoms have moved 1.9 to 2.0 Å towards the defect's site. At a charge of −4, it has 1 Th at 2.05 Å, where S had 1 S at 2.10 Å (of which 1 S is now 2.76 Å away), and lies 0.3 Å off the site, and 2 S atoms have moved 0.7 to 0.9 Å off their sites.", "At a charge of +2, DD-RSH-CAM leaves a force of 2.5 eV/Å, net of any in the perfect cell, on an atom, so that state might gain up to some tenths of an eV by relaxing.", "That near the valence-band top, and at so high a charge, (+2/+1) may not lie in the gap at all, given the error of the correction for the cell's size."], "on_the_method": {"known_error": "This sort of defect wasn't checked systematically, but donors' levels deeper than 0.1 eV were 0.4 eV from measured ones on average, and anion vacancies' 0.2 eV."}}, "run_times": {"this_property": ["Our DFT code, r²SCAN DFPT permittivity and Born charges with their ground state (11 atoms, 45 k-points, further k-points of its own for the field's response): 27 s on 16 vCPUs (AMD EPYC).", "Our DFT code, RPA@r²SCAN dielectric matrix at one q-point with its ground state (11 atoms, 3 k-points, 1,411 empty bands, 150 eV screening cutoff): 68 s on 16 vCPUs (Intel Xeon).", "Our DFT code, DD-RSH-CAM single point (11 atoms, 32 k-points): 2.1 min on 16 vCPUs (Intel Xeon).", "Our DFT code, DD-RSH-CAM's screened stand-in single point with band energies (11 atoms, 32 k-points, bands at 2 k-points): 3.1 min on 16 vCPUs (Intel Xeon).", "Our DFT code, r²SCAN single point, 2 runs (11 atoms): 14 s (32 k-points) and 29 s (135 k-points) on 4 vCPUs (Intel Xeon).", "Our DFT code, r²SCAN single point with band energies, 4 runs (11 atoms): from 14 s (32 k-points, bands at 17 k-points) to 38 s (32 k-points, bands at 57 k-points) on 4 vCPUs, summing to 93 s.", "Our DFT code, HSE06 single point with band energies (11 atoms, 32 k-points, bands at 2 k-points): 1.9 min on 16 vCPUs (Intel Xeon).", "Our DFT code, r²SCAN DFPT Γ-point phonons, permittivity and Born charges with their ground state (11 atoms, 45 k-points, further k-points of its own for the field's response): 35 s on 16 vCPUs (AMD EPYC).", "pydefect, finite-size charge corrections, 40 runs: 2 to 3 s each on 4 vCPUs, summing to 84 s.", "Its runs, timed or not, include those on the perfect crystal, and the semilocal search for the defect's structures."]}}